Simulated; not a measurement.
{"formula": "KInGeO4", "space_group": "P2_1/m", "property": "band gap", "method": {"name": "HSE06, without phonons or spin–orbit coupling, but for the values that name the coupling", "program": "dft", "known_error": "In our tests on 31 oxides and halides of Zn, Cd, Ga, In, Ge, Sn or Sb, HSE06's gap was nearly always narrower than the measured one, by 0.55 eV on average."}, "values": {"band_gap_eV": 3.7, "gap_type": "direct", "valence_top_at": "Γ", "conduction_bottom_at": "Γ", "least_direct_gap_eV": 3.7, "band_gap_with_spin_orbit_eV": 3.7}, "structure": {"cell": {"a": 5.552, "b": 5.713, "c": 7.286, "beta": 109.07}, "sites": [["K", "2e", 0.1936, 0.25, 0.4401], ["In", "2e", 0.3037, 0.25, 0.9613], ["Ge", "2e", 0.7609, 0.25, 0.8432], ["O", "2e", 0.9543, 0.25, 0.6968], ["O", "2e", 0.9884, 0.25, 0.0737], ["O", "4f", 0.4673, 0.522, 0.1789]], "relaxed_in": "r²SCAN", "starting_structure": "a calculated one from the Alexandria database"}, "ground_state": {"method": "r²SCAN", "program": "dft", "energy_above_hull_meV_per_atom": 90, "band_gap_eV": 2.66, "magnetic_order": "none"}, "notes_on_the_results": {"notes": ["Spin–orbit coupling doesn't change the gap in r²SCAN on this structure, and so is taken not to change HSE06's."]}, "run_times": {"this_property": ["HSE06 single point with band energies (14 atoms, 54 k-points, bands at 6 k-points): 34 s on 16 vCPUs (Intel Xeon).", "r²SCAN+SOC single point with band energies (14 atoms, 48 k-points, with a search for the band edges over many further k-points): 11 s on 16 vCPUs (Intel Xeon).", "Together these used 12 vCPU-minutes.", "Of these, the runs added for a study of the band edges with spin–orbit coupling (methods run: r²SCAN+SOC) used 2.9 vCPU-minutes.", "A calculation may also rest on runs that weren't added for it."]}}